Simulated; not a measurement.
{"formula": "Sc0.25Y0.75VO4", "space_group": "I4_1/amd", "property": "random alloy", "of": {"alloy": "Sc1-xYxVO4", "x": 0.75}, "method": {"name": "r²SCAN on a special quasirandom cell of 96 atoms, at 0 K and without the entropy of mixing; the gap is HSE06's without spin–orbit coupling, self-consistent on one k-point, plus what a dense mesh adds in the end members, and with degenerate band edges averaged", "program": "The DFT code, and icet 4.0 for the arrangement"}, "notes": ["A point with no name holds a band edge of an end member, and in the alloy may lie on a valley's slope.", "In our tests two codes' mixing energies differed by up to 1.3 meV per atom, which here would be 0.04 eV in the interaction parameter.", "The cell holds only 4 Sc atoms, so it is a rough stand-in for a random alloy, above all for the bowing.", "The distances are means over each shared site's 8 nearest atoms.", "The formation energy is relative to hcp Sc (ferromagnetic in r²SCAN, unlike the real metal; the moments lower that metal by about 40 meV per Sc atom), hcp Y (ferromagnetic in r²SCAN, unlike the real metal; the moments lower that metal by about 40 meV per Y atom), bcc V and O₂ molecules.", "Coordinates of k are in the reciprocal axes of the conventional cell."], "caution": "Some of these results are doubtful; see the notes after them.", "structure": {"origin_choice": 2, "cell": {"a": 7.044, "c": 6.243}, "sites": [[{"Sc": 0.25, "Y": 0.75}, "4a", 0, 0.75, 0.125], ["V", "4b", 0, 0.25, 0.375], ["O", "16h", 0, 0.0638, 0.2004]], "relaxed_in": "r²SCAN", "starting_structure": "one between the relaxed ScVO4 and YVO4, both begun in the structure of ScVO4, which is a measured one from the Crystallography Open Database"}, "values": {"band_gap_eV": 4.38, "band_gap_with_spin_orbit_eV": 4.38, "gap_type": null, "valence_top_at": "Γ", "conduction_bottom_at": "Γ", "gaps_to_the_conduction_edge_at_other_points_eV": {"near k = (0, 0, 0.19)": 4.53}, "bowing_at_this_x_eV": 0.17, "end_members_gaps_in_this_structure_eV": {"ScVO4": 4.16, "YVO4": 4.49}, "mixing_energy_meV_per_atom": 6.2, "interaction_parameter_eV_per_shared_site": 0.2, "formation_energy_eV_per_atom": -3.249, "density_g_per_cm3": 4.14, "volume_Å3_per_atom": 12.91, "volume_above_vegards_law_percent": 0.1, "mean_nearest_neighbour_distances_Å": {"Sc–O": 2.27, "Y–O": 2.36}}, "ground_state": {"method": "r²SCAN", "program": "dft", "energy_above_hull_meV_per_atom": 6}, "notes_on_the_results": {"notes": ["The direct and indirect gaps are too close to tell which is the smaller.", "The structure is the supercell's average, in ScVO4's symmetry, and the atoms lie up to 0.14 Å from its sites. A learned potential took the relaxation's first steps, and DFT finished it."], "on_the_method": {"known_error": "In our tests on 35 oxides of early transition metals to which it gave over 4 eV, HSE06's gap was always wider than the measured one, mostly an edge of absorption, by 1.0 eV on average."}}, "run_times": {"this_property": ["r²SCAN single point, 3 runs (12 atoms): from 6 s (4×4×4 k-mesh, spin-polarised) to 9 s (256 k-points) on 4 vCPUs, summing to 21 s.", "r²SCAN relaxation (12 atoms, 4×4×4 k-mesh, 6 steps): 10 s on 4 vCPUs (Intel Xeon Platinum 8259CL).", "r²SCAN single point with band energies, 2 runs (12 atoms, 4×4×4 k-mesh): 7 s (bands at 50 k-points) and 10 s (bands at 3 k-points) on 4 vCPUs.", "The learned potential PET-OMat, first guess at the structure, which DFT may not use (12 atoms): 8 s on 4 vCPUs (AMD EPYC).", "r²SCAN single point, 3 runs (12 atoms): from 5 s (4×4×4 k-mesh) to 10 s (4×4×4 k-mesh, spin-polarised) on 4 vCPUs (AMD EPYC), summing to 22 s.", "r²SCAN relaxation (12 atoms, 4×4×4 k-mesh, 6 steps): 11 s on 4 vCPUs (AMD EPYC).", "r²SCAN relaxation (96 atoms, 2×2×2 k-mesh, 5 steps): 64 s on 16 vCPUs (AMD EPYC).", "r²SCAN single point with band energies, 5 runs (12 atoms): from 3 s (2×2×2 k-mesh, bands at 2 k-points) to 7 s (4×4×4 k-mesh, bands at 60 k-points) on 4 vCPUs (AMD EPYC), summing to 25 s.", "r²SCAN single point with band energies (96 atoms, 1 k-point, bands at 5 k-points): 21 s on 16 vCPUs (AMD EPYC).", "The learned potential PET-MAD, relaxations of the shaken end members, with the choice of their supercell (96 atoms): 64 s on 4 vCPUs (AMD EPYC).", "HSE06 single point with band energies, 4 runs (12 atoms, bands at 2 k-points): from 9 s (32 k-points) to 14 s (2×2×2 k-mesh) on 16 vCPUs (AMD EPYC), summing to 46 s.", "icet and the learned potential PET-MAD, search for a special quasirandom structure, and its relaxation to start DFT from (96 atoms): 1.8 min on 4 vCPUs (AMD EPYC).", "r²SCAN+SOC single point with band energies, 2 runs (12 atoms, 2×2×2 k-mesh, bands at 2 k-points): 5 to 6 s each on 4 vCPUs (AMD EPYC).", "HSE06 single point with unfolded bands (96 atoms, 1 k-point, bands at 2 k-points): 11 min on 16 vCPUs (AMD EPYC).", "Together these used 4.0 vCPU-hours.", "Its runs, timed or not, include those on its pure end members."]}}